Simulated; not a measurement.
{"formula": "Cs2CuVCl6", "space_group": "P-3m1", "property": "magnetic ground state among collinear orders", "method": {"name": "r²SCAN+U+rVV10 (U = 1 eV on V)", "program": "dft", "known_error": "On oxides and halides with a U in our tests, it told rightly whether a magnet has a net moment or is an antiferromagnet in 158 of 184, missed measured ordered moments by 0.3 μB on average, and gave an order to 10 of 11 that really have none. Its competing phases and elements may have used any of our builds. Put on one zero, their energies agreed within 0.13 meV per atom in nine of ten, but about one magnetic run in fifty ended in another state."}, "notes": ["The moments are spins alone, and a site's is that within a sphere whose radius is about 0.4 of its atom's shortest bond.", "In our tests on five chlorides and bromides, the gap in r²SCAN with a U was up to 1.5 eV too narrow."], "caution": "Some of these results are doubtful; see the notes after them.", "structure": {"cell": {"a": 7.165, "c": 5.854}, "sites": [["Cs", "2d", "1/3", "2/3", 0.2392], ["Cu", "1a", 0, 0, 0], ["V", "1b", 0, 0, 0.5], ["Cl", "6i", 0.1589, 0.8411, 0.7366]], "relaxed_in": "r²SCAN+U+rVV10 (U = 1 eV on V)", "starting_structure": "a calculated one, made by putting other elements into a structure from the Materials Project or the Crystallography Open Database and relaxing it with the learned potential PET-OMat"}, "values": {"magnetic_order": "ferromagnetic", "kind_of_order_is_decided_in_this_method": false, "net_moment_μB_per_formula_unit": 2.0, "magnetisation_T": 0.09, "site_moments_μB": {"Cu": -0.1, "V": 1.82}, "list_of_orders": [{"order": "spins opposed in none of the V–V pairs at 5.85 Å and 2/3 at 7.17 Å", "energy_meV_per_magnetic_atom": -0.1}, {"order": "spins opposed in none of the V–V pairs at 5.85 Å and 1/3 at 7.17 Å", "energy_meV_per_magnetic_atom": -0.1}, {"order": "parallel spins", "energy_meV_per_magnetic_atom": 0}, {"order": "spins opposed in all of the V–V pairs at 5.85 Å and 2/3 at 7.17 Å", "energy_meV_per_magnetic_atom": 5.0}]}, "ground_state": {"method": "r²SCAN+U+rVV10", "program": "dft", "energy_above_hull_meV_per_atom": 0}, "notes_on_the_results": {"notes": ["By their coarse meshes of k-points, the list's energies can be several meV off.", "The magnetic order is undecided, since the lowest states are too close to rank with confidence. One of them has opposed spins and no net moment, and the values are for another.", "No state is clearly lower than this one, of those found from seven collinear starts. The list's distances and energies, per V, are from rougher runs with fewer k-points, on the structure relaxed from parallel spins. With the full k-points, and relaxed only where that promised a gain, the best other state lies 0.1 meV per V lower. That is so slight that parallel spins are shown by convention. In the rougher runs, an opposed order at −0.1 meV per V has a gap in r²SCAN+U+rVV10 that is 0.07 eV wider than parallel spins'. The list leaves out further states, from +5.2 up.", "The electrons with a U may settle in several states, and this is the lowest that a search found in this cell. A run that starts from free atoms' orbitals, with high parallel spins, ends instead in a metal. That lies 15 meV per atom above the lowest state that a search of the orbitals finds, with both on a starting guess that a learned potential had relaxed and DFT hadn't."]}}